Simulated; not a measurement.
{"formula": "Cs3Al2Sb3", "space_group": "P2_1/m", "property": "point defect", "of": {"defect": "interstitial Sb"}, "method": {"name": "r²SCAN+rVV10 supercell at one k-point, searched from several starting structures in PBEsol, corrected for its size, and set against HSE06's band edges", "program": "VASP 6.6.1, with our DFT code for the band edges and the permittivity, and pydefect 0.10.1 for the correction"}, "notes": ["Charges from +3 to −3 were calculated, in a supercell of 48 atoms whose images lie 10.7 Å apart. There, at one mean-value k-point, away from Γ, VASP relaxed 23 defect structures with PBEsol, and then, with r²SCAN+rVV10, the best at each charge that the defect held. A relaxation stops, often at its first step in the second functional, once it is predicted to gain under 4 meV more in the first or 8 meV in the second, and that gain is counted. One that runs out of steps may have up to 50 meV left. The size correction (after Kumagai and Oba) uses a static permittivity of 9.7 to 15.3 by axis.", "The remaining notes are on the crystal's structure and ground state.", "Without spin–orbit coupling, a narrow gap in r²SCAN+rVV10 of a compound of Sb, Te, Hg or Tl can be too wide as well as too narrow."], "caution": "Some of these results are doubtful; see the notes after them.", "values": {"host_band_gap_eV": 1.26, "stable_charges": [1, 0, -1], "transition_levels": [{"charges": "+1/0", "above_valence_band_eV": 0.64, "below_conduction_band_eV": 0.62}, {"charges": "0/-1", "above_valence_band_eV": 0.82, "below_conduction_band_eV": 0.44}], "formation_energy_with_fermi_level_at_valence_band_top_eV": {"+3": 1.57, "+2": 1.38, "+1": 1.11, "0": 1.75, "-1": 2.57, "-2": 4.18}, "formation_energy_with_fermi_level_in_mid_gap_eV": 1.74, "growth_for_these_energies": {"favours_the_defect": "most", "chemical_potentials_from_elements_at_0_K_eV": {"Sb": -0.11}, "in_equilibrium_with": ["solid CsSb from the Materials Project", "solid CsAlSb₄ (structure by analogy)"]}, "opposite_growth": {"chemical_potentials_from_elements_at_0_K_eV": {"Sb": -0.95}, "in_equilibrium_with": ["elemental Al", "solid Cs₆AlSb₃"], "adds_to_formation_energy_eV": 0.83}, "unpaired_electrons": {"+1": 0, "0": 1, "-1": 0}, "capture_of_a_carrier": {"charge_before": 0, "captures": "hole", "zero_phonon_line_eV": 0.64, "relaxation_energy_eV": 0.24, "mean_phonon_energy_meV": 16, "huang_rhys_factor": 14.6, "classical_barrier_to_nonradiative_capture_eV": 0.16, "emission_peak_if_radiative_eV": 0.4, "emission_width_at_300_K_eV": 0.27}}, "structure": {"cell": {"a": 8.562, "b": 6.374, "c": 11.609, "beta": 109.52}, "sites": [["Cs", "2e", 0.0352, 0.25, 0.1455], ["Cs", "2e", 0.3499, 0.25, 0.9416], ["Cs", "2e", 0.9632, 0.25, 0.5973], ["Al", "4f", 0.4886, 0.4992, 0.3476], ["Sb", "2e", 0.3171, 0.25, 0.4629], ["Sb", "2e", 0.6812, 0.25, 0.2682], ["Sb", "2e", 0.718, 0.25, 0.8219]], "relaxed_in": "r²SCAN+rVV10", "starting_structure": "a guess, made by putting other elements into another crystal's structure, and relaxing or resizing it with learned potentials"}, "ground_state": {"method": "r²SCAN+rVV10", "program": "our DFT code", "energy_above_hull_meV_per_atom": 0, "magnetic_order": "none"}, "notes_on_the_results": {"notes": ["Aligned by the mean electrostatic potential, HSE06's valence-band top lies 0.21 eV below r²SCAN+rVV10's, and its conduction-band bottom 0.07 eV above r²SCAN+rVV10's, whose gap is 0.98 eV with the supercell's settings. These values leave out spin–orbit coupling, which narrows the ground state's gap by 0.02 eV. Unless it is said below, a deep level stays put while those edges move, so its depth changes by that edge's shift.", "At a charge of −1, it has 1 Al at 2.57 Å, 1 Sb at 2.80 Å and 3 Cs at 3.37 to 3.63 Å, and one Sb atom has moved 1.2 Å away from it. At a charge of 0, with one unpaired electron and 73% of the atoms' spin on three Sb, it has 2 Sb at 2.95 Å and 2 Cs at 3.34 to 3.55 Å, and one Cs atom has moved 1.3 Å away from it. At a charge of +1, it has 2 Sb at 2.85 to 2.91 Å and 1 Cs at 3.32 Å, and one Cs atom has moved 1.4 Å away from it.", "At a charge of +3 it or the atoms near it can rearrange, but the best such structure that was found misses being stable by 0.47 eV where it comes nearest: it has 2 Al at 2.74 to 2.84 Å, 2 Sb at 2.83 to 2.94 Å and 2 Cs at 3.51 to 3.77 Å, and one Sb atom has moved 1.5 Å away from it.", "From its element at 0 K, whatever else that would form, it costs 0.11 eV less.", "At a charge of 0 the defect can capture a hole from the valence-band top, which frees 0.64 eV. The atoms then move, by 4.7 amu^½ Å in mass-weighted distance, and give 0.24 eV to phonons, so the emission peaks at 0.40 eV. Of that relaxation, 0.06 eV is the correction for the cell's size, mostly for the ions' polarisation beyond it. The motion and its forces are only those within the cell. By the forces that set off that motion, the phonons' mean energy is 16 meV, and so the Huang–Rhys factor is 15. That makes the band 0.15 eV wide at half its height in the cold, and 0.27 eV at 300 K. The two states' parabolas cross 0.16 eV up, which is the classical barrier to capture without light. Any error in HSE06's gap passes into these energies. Stiff modes rule the phonons' mean energy, so the Huang–Rhys factor is a lower bound. In our tests in GaN, this method's emission peaks were 0.15 to 0.9 eV too low.", "At a charge of +3 at least one starting structure didn't settle, or rearranged the whole cell, and is left out.", "At a charge of +2 and −2, where it isn't stable, the last carriers may be the band's own, which only so small a cell holds near the defect. The size correction reaches 1.6 eV, so the energy at a charge of +3 is less sure. The charge 0 is stable by only 0.09 eV, which is within this method's error, so it may not be stable at all. Each charge's spin was chosen at a k-point that splits degenerate levels, and in PBEsol unless another came close there, so a higher one may be the true one. Only its likeliest places were calculated, so a lower one may have been missed. Only the nearest neighbours are listed, so longer bonds may be left out."], "on_the_method": {"known_error": "This sort of defect wasn't checked systematically, but donors' levels deeper than 0.1 eV were 0.4 eV from measured ones on average, and anion vacancies' 0.6 eV; formation energies were 0.5 eV off for Schottky and Frenkel pairs, nearly all in halides, and a like calculation of neutral oxygen vacancies was 0.8 eV off."}}, "run_times": {"this_property": ["Our DFT code, r²SCAN single point (16 atoms, 18 k-points): 5 s on 4 vCPUs (AMD EPYC).", "Our DFT code, r²SCAN single point (16 atoms, 72 k-points): 6 s on 16 vCPUs (AMD EPYC).", "Our DFT code, r²SCAN single point with band energies, 2 runs (16 atoms, 18 k-points): 6 s (bands at 27 k-points) and 8 s (bands at 56 k-points) on 16 vCPUs (AMD EPYC).", "Our DFT code, r²SCAN single point with band energies (16 atoms, 36 k-points, bands at 4 k-points): 10 s on 4 vCPUs (AMD EPYC).", "Our DFT code, HSE06 single point with band energies (16 atoms, 24 k-points, bands at 4 k-points): 1.8 min on 32 vCPUs (AMD EPYC).", "Our DFT code, r²SCAN DFPT Γ-point phonons, permittivity and Born charges with their ground state (16 atoms, 36 k-points, further k-points of its own for the field's response): 71 s on 16 vCPUs (AMD EPYC).", "pydefect, finite-size charge corrections, 28 runs: 1 to 3 s each on 4 vCPUs (AMD EPYC), summing to 58 s.", "Its runs, timed or not, include those on the perfect crystal, and any on an element, but not those behind its hull of competing phases."]}}